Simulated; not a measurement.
{"series": "Capture at the (0/-1) level of N_As in zinc-blende GaAs, alone and with a neighbouring defect", "what_changes": "the neighbour", "about": "These values are gathered from the members' own records, and the series may have further members that aren't given here. A pair of members is compared in the methods that have both. The methods disagree on it if two put it in opposite orders, each by more than any stated margin, and it's otherwise too close to tell if one is within that margin. Signs are counted likewise. A percentage is null where the mean size is within the margin. Agreement between methods doesn't show that they're right.", "quantities": [{"quantity": "the level above the valence band, in eV", "methods_and_checks": ["DFT, in supercells of 120 to 224 sites, with the screened hybrid HSE06, r²SCAN with 1/ε∞ of exact exchange (DD-r²SCAN), the middle-range hybrid HISS and plain r²SCAN. Each has its own band edges and its own curves, along the line between the two charges' minima. A small v is a vacancy. HSE06's levels passed their lab check, missing 55 measured ones, mostly in Si, Ge and GaN, by 0.13 eV on average (10% of the gap), while HISS's and r²SCAN's failed it. HSE06's differences within a host missed by 0.14 eV, nearly their own mean size, its only three in oxides were about 0.4 eV too shallow, and no gate oxide or silicon nitride was checked."], "members": [{"member": "N_As–v_As", "note": "0 is never the stable charge. Its own record has further notes.", "HSE06": 0.68, "DD-r²SCAN": 0.74, "HISS": 1.02}, {"member": "N_As–Li_i", "note": "0 is never the stable charge. Its own record has further notes.", "HISS": 1.1, "r²SCAN": 0.71}, {"member": "N_As–O_As", "note": "0 is never the stable charge. Its own record has further notes.", "HSE06": 0.95, "DD-r²SCAN": 0.99, "HISS": 1.2, "r²SCAN": 0.76}, {"member": "N_As–S_As", "note": "0 is never the stable charge. Its own record has further notes.", "HSE06": 1.16, "DD-r²SCAN": 1.1, "HISS": 1.2, "r²SCAN": 0.94}, {"member": "Cu_Ga–N_As", "note": "Its own record has further notes.", "HSE06": 0.18}, {"member": "Ga_As–N_As", "note": "Its own record has further notes.", "DD-r²SCAN": 0.4}, {"member": "N_As–Se_As", "note": "0 is never the stable charge. Its own record has further notes. It's outside the gap in r²SCAN.", "HSE06": 1.21, "DD-r²SCAN": 1.13, "HISS": 1.19, "r²SCAN": 1.0}, {"member": "N_As–Sn_Ga", "HSE06": 1.12, "HISS": 1.23, "r²SCAN": 0.92}]}, {"quantity": "the mean of the two charges' relaxation energies, in eV", "methods_and_checks": ["DFT, in supercells of 120 to 224 sites, with the screened hybrid HSE06, r²SCAN with 1/ε∞ of exact exchange (DD-r²SCAN), the middle-range hybrid HISS and plain r²SCAN. Each has its own band edges and its own curves, along the line between the two charges' minima. A small v is a vacancy. These missed their lab check: 20 in HSE06, mostly in GaN, were too large by 0.17 eV on average (53% of their mean), as an offset and not a factor, though changes within a host were good to 28%."], "members": [{"member": "N_As–v_As", "note": "0 is never the stable charge. Its own record has further notes. HSE06's, DD-r²SCAN's and r²SCAN's rest on an extended curve."}, {"member": "N_As–Li_i", "note": "0 is never the stable charge. Its own record has further notes. HSE06's, DD-r²SCAN's, HISS's and r²SCAN's rest on an extended curve."}, {"member": "N_As–O_As", "note": "0 is never the stable charge. Its own record has further notes."}, {"member": "N_As–S_As", "note": "0 is never the stable charge. Its own record has further notes. r²SCAN's rests on an extended curve."}, {"member": "Cu_Ga–N_As", "note": "Its own record has further notes."}, {"member": "Ga_As–N_As", "note": "Its own record has further notes. r²SCAN's rests on an extended curve."}, {"member": "N_As–Se_As", "note": "0 is never the stable charge. Its own record has further notes. HSE06's, DD-r²SCAN's, HISS's and r²SCAN's rest on an extended curve."}, {"member": "N_As–Sn_Ga", "note": "r²SCAN's rests on an extended curve."}]}, {"quantity": "the classical barrier to capturing an electron, in eV, where the level is in the gap and the curves give one under 2.5", "methods_and_checks": ["DFT, in supercells of 120 to 224 sites, with the screened hybrid HSE06, r²SCAN with 1/ε∞ of exact exchange (DD-r²SCAN), the middle-range hybrid HISS and plain r²SCAN. Each has its own band edges and its own curves, along the line between the two charges' minima. A small v is a vacancy. These missed their lab check: half of 16 in HSE06 were 0.12 to 2.3 eV where the measured activation energy is under 0.09, so a high one doesn't show that the real capture is slow."], "members": [{"member": "N_As–v_As", "note": "0 is never the stable charge. Its own record has further notes.", "HSE06": 0.02, "DD-r²SCAN": 0.01, "r²SCAN": 0.01}, {"member": "N_As–Li_i", "note": "0 is never the stable charge. Its own record has further notes."}, {"member": "N_As–O_As", "note": "0 is never the stable charge. Its own record has further notes.", "HSE06": 0.0, "DD-r²SCAN": 0.0, "HISS": 0.0, "r²SCAN": 0.02}, {"member": "N_As–S_As", "note": "0 is never the stable charge. Its own record has further notes."}, {"member": "Cu_Ga–N_As", "note": "Its own record has further notes. HSE06's is over 2.5."}, {"member": "Ga_As–N_As", "note": "Its own record has further notes. HSE06's, DD-r²SCAN's, HISS's and r²SCAN's rest on an extended curve."}, {"member": "N_As–Se_As", "note": "0 is never the stable charge. Its own record has further notes."}, {"member": "N_As–Sn_Ga", "note": "HISS's rests on an extended curve.", "HSE06": 0.0, "DD-r²SCAN": 0.0, "HISS": 0.01}]}, {"quantity": "the classical barrier to capturing a hole, in eV, where the level is in the gap and the curves give one under 2.5", "methods_and_checks": ["DFT, in supercells of 120 to 224 sites, with the screened hybrid HSE06, r²SCAN with 1/ε∞ of exact exchange (DD-r²SCAN), the middle-range hybrid HISS and plain r²SCAN. Each has its own band edges and its own curves, along the line between the two charges' minima. A small v is a vacancy. These missed their lab check: half of 16 in HSE06 were 0.12 to 2.3 eV where the measured activation energy is under 0.09, so a high one doesn't show that the real capture is slow."], "members": [{"member": "N_As–v_As", "note": "0 is never the stable charge. Its own record has further notes. HSE06's, DD-r²SCAN's, HISS's and r²SCAN's rest on an extended curve.", "HSE06": 0.04, "r²SCAN": 0.0}, {"member": "N_As–Li_i", "note": "0 is never the stable charge. Its own record has further notes. HSE06's, DD-r²SCAN's, HISS's and r²SCAN's rest on an extended curve.", "HSE06": 0.06, "DD-r²SCAN": 0.04, "HISS": 0.08, "r²SCAN": 0.0}, {"member": "N_As–O_As", "note": "0 is never the stable charge. Its own record has further notes. HSE06's, DD-r²SCAN's, HISS's and r²SCAN's rest on an extended curve."}, {"member": "N_As–S_As", "note": "0 is never the stable charge. Its own record has further notes. DD-r²SCAN's and r²SCAN's rest on an extended curve."}, {"member": "Cu_Ga–N_As", "note": "Its own record has further notes. HSE06's, DD-r²SCAN's, HISS's and r²SCAN's rest on an extended curve.", "HSE06": 0.04, "HISS": 0.04, "r²SCAN": 0.06}, {"member": "Ga_As–N_As", "note": "Its own record has further notes. HSE06's, DD-r²SCAN's, HISS's and r²SCAN's rest on an extended curve.", "r²SCAN": 0.0}, {"member": "N_As–Se_As", "note": "0 is never the stable charge. Its own record has further notes."}, {"member": "N_As–Sn_Ga", "note": "HSE06's, DD-r²SCAN's, HISS's and r²SCAN's rest on an extended curve."}]}]}